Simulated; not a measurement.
{"property": "adsorption energy", "adsorbate": "NO", "adsorbate_name": "nitric oxide", "adsorbate_formula": "NO", "surface": "bare C54-TiSi₂(001)", "series": ["Adsorption of light diatomic gases on bare C54-TiSi₂(001), changing the molecule", "Adsorption of NO on bare silicides and aluminides, changing the compound"], "definition": "The energy of the slab with one adsorbate, less those of the relaxed clean slab and the free adsorbate, so that a negative one means binding. It has no zero-point, thermal or spin–orbit term.", "method": "Plane-wave PAW DFT, with a dipole correction and Gaussian smearing of 0.2 eV, extrapolated to none. r²SCAN+rVV10 relaxed the slabs at a cutoff of 570 eV with a shifted 2×2 mesh, and their energies are single points with a Γ-centred 3×3 mesh. rev-vdW-DF2, vdW-DF2, optB88-vdW and RPBE each relaxed the lowest structure and its references again, with no search of its own (so a looser form may be lower in it) and with the slab scaled to its own lattice, at 510 eV (570 for vdW-DF2 and optB88-vdW). The free adsorbate is in a box, at Γ with 0.01 eV of smearing. The DFT code's cutoffs are the middle of a smooth edge, and its single points have its search for lower electronic states. The slab's runs have no spin, and that with the adsorbate was tested for a magnetic state.", "slab": "The slab was cut from the bulk crystal, with 4 atomic layers. The lowest 2 are held at the bulk's places. Its cell has 32 Ti and 64 Si, and one adsorbate on one side, which is 0.64 per nm².", "search": "The learned potential PET-MAD with D3 and another learned potential proposed poses from 208 starts and 24 further moves. DFT took a few steps in 13 trials, and went on to relax 4. The search was for the whole molecule, and didn't look for its reactions, whose products may lie much lower. Starts were put in contact, so a barrier may lie between the gas and a structure here.", "known_errors": "This sort of face wasn't checked against measurements. On others r²SCAN+rVV10 mostly bound small adsorbates too strongly, with mean errors of 23% for atoms, radicals and CO on bare metals, 31% for other molecules there and 41% on bare conducting compounds. Against the RPA on its own structures, on Cu, Ru, Mo and TiN, r²SCAN+rVV10 bound molecules more strongly by 0.42 eV on average (44%, in 38 cases), and atoms and radicals by 0.45 eV (12%, in 17). rev-vdW-DF2 did so by 21% and 13%. In 70 random cases, two searches that were at least as thorough as this one differed by over 0.05 eV in five (by up to 1.2 eV, or about 50%), and in a sixth only one of them found a minimum with the molecule whole. So a lower structure is missed in a few per cent or more. In 25 cases, 1.3 to 2 times the area moved the energy by 0.02 eV on average (1%), and 0.19 at most. On ten metallic faces two more held layers moved CO's and O's energies by 0.06 eV on average (2%), and by 0.13 at most.", "notes": ["This four-layer slab takes a slight (2×1) distortion, which is calculated and not a measured one.", "The energies here count from a higher, metastable form."], "adsorption_energy_eV": {"r²SCAN+rVV10": -3.78, "rev-vdW-DF2": -3.73, "vdW-DF2": null, "optB88-vdW": -3.74, "RPBE": -3.0}, "why_null": {"vdW-DF2": "The slab doesn't keep its form in that functional, where atoms of the clean one moved by up to 1.1 Å."}, "agreement": "The 4 functionals agree on the sign. They span 0.78 eV, or 21% of r²SCAN+rVV10's value.", "lower_product_from_another_start": {"about": "So in r²SCAN+rVV10 the whole adsorbate is at best metastable. The barrier to this wasn't calculated and may be high, and other products may lie lower.", "binding": "It is split into N (bonded to the surface's Si and Ti) and O (bonded to the surface's Si and Ti). Within the adsorbate 1 N–O bond opened.", "energy_from_the_same_zero_eV": {"r²SCAN+rVV10": -6.87, "rev-vdW-DF2": -6.53, "vdW-DF2": null, "optB88-vdW": -6.69, "RPBE": -5.62}, "why_null": {"vdW-DF2": "The slab doesn't keep its form in that functional, where atoms of the clean one moved by up to 1.1 Å."}}, "log10_of_the_desorption_rate_per_s": {"about": "Only an estimate, which takes the binding energy for the barrier. Its prefactor of 1e15 per second is assumed, and could be off by two or three powers of ten. Each 0.1 eV of error in the energy is about another, and r²SCAN+rVV10 mostly binds too strongly, so the true rate is probably higher, and may lie outside the range. A reaction may come first.", "150 °C": {"r²SCAN+rVV10": -30, "range_over_the_functionals": [-30, -21]}, "300 °C": {"r²SCAN+rVV10": -18, "range_over_the_functionals": [-18, -11]}}, "in_r²SCAN+rVV10": {"geometry": {"about": "A bond here is a distance within 0.4 Å of the sum of two covalent radii, or 0.3 Å with H.", "binding": "Its O is bonded to 1 Ti of the surface; its N is bonded to 2 Si and 1 Ti of the surface.", "bonds_to_the_surface": {"adsorbate O to surface Ti": {"ang": [1.93], "bond_index_ICOBI": [0.71]}, "adsorbate N to surface Ti": {"ang": [2.09], "bond_index_ICOBI": [0.41]}, "adsorbate N to surface Si": {"ang": [1.87, 1.88], "bond_index_ICOBI": [0.69, 0.68]}}, "height_of_its_lowest_N_over_the_outermost_Si_and_Ti_ang": 1.1, "its_most_changed_bonds_free_and_adsorbed_ang": {"N–O": [[1.146, 1.394]]}, "largest_move_in_the_slab_but_for_H_ang": {"Si": 0.19}, "shortest_distance_to_its_periodic_images_ang": 11.52}, "parts_of_the_energy_eV": {"straining_the_slab": 0.27, "straining_the_adsorbate": 1.85, "joining_the_two_in_those_shapes": -5.9}, "rVV10's_term_within_the_whole_eV": -0.15, "bader_charges_e": {"net_on_the_adsorbate's_atoms": -1.95, "at_its_closest_bonds_before_and_after": {"adsorbate O": [-0.45, -0.67], "surface Ti": [1.23, 1.49], "adsorbate N": [0.45, -1.28], "surface Si": [-0.58, 0.26]}}, "dipole_of_the_free_adsorbate_debye": 0.18, "work_function_clean_and_covered_eV": [3.84, 4.09], "d_band_centre_of_the_clean_site_from_the_fermi_level_eV": {"Ti": 0.96}, "moments_muB": {"free_adsorbate": 1.0, "clean_slab": 0.0, "slab_with_the_adsorbate": 0.0, "of_which_on_the_adsorbate_by_hirshfeld": 0.0}, "vibrations": {"about": "Harmonic and unscaled. The slab is fixed but for atoms bonded to the adsorbate (unless 6.5 or more times as heavy as their partner), so some modes are partly the slab's. The zero-point change is with all of it fixed. The adsorbed list has only modes with over 12% of their kinetic energy on the adsorbate. Modes against the surface are rough, and those under 100 cm⁻¹ aren't listed.", "free_per_cm": [1957], "adsorbed_per_cm": [907, 643, 543, 496, 408, 314, 215, 187, 173, 140, 124], "change_of_zero_point_energy_on_adsorption_eV": 0.06}, "structure": {"about": "In Å, from the slab's nearest atom, with z along the outward normal.", "cell_ang": [[12.547, 0.0, 0.0], [-1.763, 12.492, 0.0], [0.0, 0.0, 23.0]], "adsorbate": ["N 0.11 1.54 1.05", "O 1.18 1.90 1.87"], "nearest_atoms_of_the_slab": ["Si 0.00 0.00 0.00", "Si -0.94 2.70 0.01", "Ti 1.87 2.15 0.09", "Ti -0.52 1.35 -2.17", "Ti -2.83 0.60 -0.15", "Si 0.93 4.61 -0.09", "Si 2.64 -0.58 -0.02", "Si 2.24 0.80 -2.14", "Si 4.54 1.39 -0.07", "Si 1.31 3.42 -2.17"]}}, "as_the_other_functionals_relaxed_it": {"rev-vdW-DF2": {"lattice_longer_by_percent": 0.6, "bond_from_its_O_to_Ti_ang": 1.94}, "optB88-vdW": {"lattice_longer_by_percent": 1.0, "bond_from_its_O_to_Ti_ang": 1.94}, "RPBE": {"lattice_longer_by_percent": 1.3, "bond_from_its_O_to_Ti_ang": 1.95}}, "orbital_levels_from_the_vacuum_eV": {"about": "An empty level within 1.2 eV of the vacuum is left out.", "r²SCAN+rVV10": {"free_adsorbate": {"highest_filled": -4.91, "lowest_empty": -3.91}}}, "runs_below": "They are those on the slab with its adsorbate, and any that ran out of memory. The references' had like inputs, and are left out with their warnings. The first steps were stopped after six on purpose, which the DFT code can call a failure.", "run_times": ["relaxations with a learned potential, and not DFT (98 atoms): 31 s on one shared H100.", "search for poses with the learned potential PET-MAD-S 1.6.0 and D3 (98 atoms): 816 s on 16 vCPUs (Intel Xeon).", "run in the DFT code that needed more memory, 3 runs: 457 to 1,650 s each on 8 vCPUs (AMD EPYC, Intel Xeon).", "r²SCAN+rVV10 first steps from several poses in the DFT code (98 atoms): 932 s on 16 vCPUs (AMD EPYC).", "r²SCAN+rVV10 first steps from several poses in the DFT code, 3 runs (98 atoms): 855 to 1,349 s each on 8 vCPUs (AMD EPYC, Intel Xeon).", "r²SCAN+rVV10 relaxation (98 atoms): 291 s on 16 vCPUs (AMD EPYC).", "r²SCAN+rVV10 relaxation, 2 runs (98 atoms): 267 to 450 s each on 8 vCPUs (Intel Xeon).", "r²SCAN+rVV10 forces at displaced structures, for vibrations, in the DFT code (98 atoms): 2,910 s on 8 vCPUs (Intel Xeon).", "r²SCAN+rVV10 single point (98 atoms): 784 s on 16 vCPUs (AMD EPYC).", "r²SCAN+rVV10 single point (98 atoms): 435 s on 8 vCPUs (AMD EPYC).", "rev-vdW-DF2 relaxation, 2 runs (98 atoms): 143 to 181 s each on 8 vCPUs (AMD EPYC, Intel Xeon).", "rev-vdW-DF2 single point, 2 runs (98 atoms): 82 to 173 s each on 8 vCPUs (AMD EPYC, Intel Xeon).", "vdW-DF2 relaxation, 2 runs (98 atoms): 640 to 1,608 s each on 8 vCPUs (Intel Xeon).", "vdW-DF2 single point, 2 runs (98 atoms): 119 to 337 s each on 8 vCPUs (AMD EPYC, Intel Xeon).", "optB88-vdW relaxation, 2 runs (98 atoms): 269 to 332 s each on 8 vCPUs (AMD EPYC, Intel Xeon).", "optB88-vdW single point, 2 runs (98 atoms): 87 to 219 s each on 8 vCPUs (AMD EPYC, Intel Xeon).", "RPBE relaxation, 2 runs (98 atoms): 75 to 137 s each on 8 vCPUs (AMD EPYC).", "RPBE single point, 2 runs (98 atoms): 82 to 83 s each on 8 vCPUs (AMD EPYC)."]}